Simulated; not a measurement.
{"formula": "Sr2InMoO6", "space_group": "P2_1/c", "property": "a calculation that gave no result", "of": {"calculation": "magnetocrystalline anisotropy", "settings": {"functional": "r2SCAN", "self-consistent": false}}, "method": {"name": "magnetocrystalline anisotropy, for the crystal as relaxed in r²SCAN+U (U = 2.7 eV on Mo)", "program": "dft"}, "notes": ["The remaining notes are on the crystal's structure and ground state.", "The gap in r²SCAN+U may be too narrow, but a U on Mo or W can also open a gap in a crystal that is really a metal.", "r²SCAN+U can choose the wrong magnetic order, or give one to a crystal that really has none.", "A U can give moments to a compound with one d electron that really has none, as it does the metal SrVO₃, and VO₂, whose ions really pair."], "structure": {"cell": {"a": 5.694, "b": 5.74, "c": 9.883, "beta": 124.66}, "sites": [["Sr", "4e", 0.2557, 0.0318, 0.7513], ["In", "2a", 0, 0, 0], ["Mo", "2d", 0.5, 0, 0.5], ["O", "4e", 0.189, 0.0196, 0.2585], ["O", "4e", 0.2663, 0.6988, 0.0321], ["O", "4e", 0.3343, 0.2213, 0.0402]], "relaxed_in": "r²SCAN+U (U = 2.7 eV on Mo)", "starting_structure": "a calculated one from the Alexandria database"}, "ground_state": {"method": "r²SCAN+U", "program": "dft", "energy_above_hull_meV_per_atom": 8, "magnetic_order": "ferromagnetic"}, "notes_on_the_results": {"notes": ["The anisotropy is not settled, since second variation couldn't be solved, and self-consistent runs alone aren't made for an order of so low a symmetry. The finest k-mesh has 60 points, with a smearing of 0.05 eV."]}, "run_times": {"this_calculation": ["r²SCAN single point with force-theorem magnetic anisotropy, stopped by an error (20 atoms, 36 k-points, spin-polarised): 26 s on 16 vCPUs (AMD EPYC).", "r²SCAN single point (20 atoms, 36 k-points, spin-polarised): 41 s on 4 vCPUs (AMD EPYC).", "r²SCAN single point (20 atoms, 60 k-points, spin-polarised): 18 s on 16 vCPUs (AMD EPYC).", "pymatgen, Ewald sums of magnetic dipoles: 2 s on 4 vCPUs (AMD EPYC).", "Together these used 15 vCPU-minutes."]}}